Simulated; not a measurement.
{"formula": "SrCaMo2O8", "space_group": "I-4m2", "property": "elastic stiffness", "method": {"name": "r²SCAN, from the stresses under strains of about 1% with the atoms relaxed, at 0 K", "program": "dft", "known_error": "In our tests of r²SCAN on semiconductors and insulators without moments, the bulk modulus was typically 6% from the measured one (167 crystals), and the shear modulus 4%, mostly too high (57)."}, "notes": ["The constants are the independent ones, in Voigt's notation, with x along a and y in the plane of a and b.", "The first three moduli are a polycrystal's, as Hill's means of Reuss's and Voigt's bounds, and they give the sound speeds and the Debye temperature. The hydrostatic bulk modulus is a single crystal's, in the limit of zero pressure. The minimum conductivity is Cahill's estimate of what vibrations alone would carry in the same solid fully disordered, at high temperature, and isn't the crystal's.", "An elastically stable crystal can still have unstable vibrations.", "The remaining notes are on the crystal's structure and ground state.", "In a wide-gap oxide of Ti, V, Nb, Ta, Mo or W, the gap in r²SCAN is typically 0 to 15% below the measured edge of absorption, by our tests."], "caution": "Some of these results are doubtful; see the notes after them.", "structure": {"cell": {"a": 7.53, "c": 6.707}, "sites": [["Sr", "2a", 0, 0, 0], ["Ca", "2c", 0, 0.5, 0.25], ["Mo", "2b", 0, 0, 0.5], ["Mo", "2d", 0, 0.5, 0.75], ["O", "8i", 0.187, 0, 0.6598], ["O", "8i", 0.3184, 0, 0.084]], "relaxed_in": "r²SCAN", "starting_structure": "a calculated one from the Alexandria database"}, "values": {"bulk_modulus_GPa": 72.0, "shear_modulus_GPa": 25.9, "young_modulus_GPa": 69.3, "poisson_ratio": 0.34, "elastically_stable": true, "elastic_constants_GPa": {"C11": 138, "C12": 27.4, "C13": 41.6, "C33": 155, "C44": 24.9, "C66": 6.9}, "density_g_per_cm3": 3.91, "hydrostatic_bulk_modulus_GPa": 71.6, "bulk_modulus_bounds_GPa": [71.6, 72.4], "shear_modulus_bounds_GPa": [19.1, 32.6], "universal_anisotropy_index": 3.6, "bulk_over_shear_modulus": 2.78, "young_moduli_along_x_y_z_GPa": [124, 124, 134], "linear_compressibilities_along_x_y_z_per_TPa": [5.13, 5.13, 3.7], "longitudinal_sound_speed_km_per_s": 5.22, "transverse_sound_speed_km_per_s": 2.57, "mean_sound_speed_km_per_s": 2.89, "debye_temperature_K": 342, "minimum_lattice_thermal_conductivity_W_per_m_K": 0.91}, "ground_state": {"method": "r²SCAN", "program": "dft", "energy_above_hull_meV_per_atom": 51, "magnetic_order": "none"}, "notes_on_the_results": {"notes": ["The crystal is so anisotropic that its polycrystal's shear modulus, and what follows from that, is only a rough guide."]}, "run_times": {"this_property": ["r²SCAN relaxation in a fixed cell for the elastic constants, 4 runs (12 atoms, 5×5×5 k-mesh): from 10 s (4 steps) to 18 s (5 steps) on 16 vCPUs (AMD EPYC), summing to 53 s."]}}